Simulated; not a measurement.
{"formula": "C30H30N6O4", "space_group": "P-1", "property": "band gap", "method": {"name": "HSE06, without phonons or spin–orbit coupling, but for the values that name the coupling", "program": "dft", "known_error": ""}, "notes": ["The change that spin–orbit coupling makes to the gap is from HSE06 made self-consistent with it.", "Coordinates of k are in the reciprocal axes of the conventional cell."], "structure": {"cell": {"a": 6.784, "b": 7.809, "c": 12.183, "alpha": 89.71, "beta": 83.68, "gamma": 74.69}, "sites": [["C", "2i", 0.0174, 0.0101, 0.4418], ["C", "2i", 0.032, 0.6349, 0.8865], ["C", "2i", 0.0446, 0.8142, 0.6021], ["C", "2i", 0.0773, 0.6198, 0.7622], ["C", "2i", 0.1116, 0.8603, 0.3723], ["C", "2i", 0.1357, 0.6694, 0.5298], ["C", "2i", 0.1673, 0.6937, 0.4166], ["C", "2i", 0.2379, 0.6863, 0.0211], ["C", "2i", 0.3135, 0.0491, 0.8031], ["C", "2i", 0.3537, 0.8121, 0.0566], ["C", "2i", 0.4011, 0.1378, 0.5761], ["C", "2i", 0.4371, 0.1767, 0.468], ["C", "2i", 0.4249, 0.9184, 0.724], ["C", "2i", 0.4623, 0.9593, 0.6123], ["C", "2i", 0.4942, 0.2538, 0.2384], ["H", "2i", -0.0054, 0.5288, 0.7326], ["H", "2i", 0.0631, 0.1053, 0.2366], ["H", "2i", 0.0921, 0.5025, 0.9181], ["H", "2i", 0.134, 0.3219, 0.0885], ["H", "2i", 0.1394, 0.8725, 0.2837], ["H", "2i", 0.1312, 0.6644, 0.0904], ["H", "2i", 0.1329, 0.0343, 0.0519], ["H", "2i", 0.1788, 0.5371, 0.5621], ["H", "2i", 0.2391, 0.5805, 0.3616], ["H", "2i", 0.2423, 0.5602, 0.74], ["H", "2i", 0.3473, 0.5588, -0.0046], ["H", "2i", 0.3247, 0.2425, 0.6365], ["H", "2i", 0.3907, 0.3128, 0.4417], ["H", "2i", 0.447, 0.7476, 0.1201], ["H", "2i", 0.458, 0.8397, 0.9875], ["O", "2i", 0.1283, 0.7573, 0.9306], ["O", "2i", 0.2235, 0.9743, 0.1048], ["N", "2i", 0.0164, 0.7912, 0.7123], ["N", "2i", 0.2223, 0.16, 0.8663], ["N", "2i", 0.4228, 0.3973, 0.2107]], "relaxed_in": "r²SCAN+rVV10", "starting_structure": "a measured one from the Crystallography Open Database"}, "values": {"band_gap_eV": 0.45, "gap_type": "indirect", "valence_top_at": "zone-boundary point k = (0, 0.5, −0.5)", "conduction_bottom_at": "zone-boundary point k = (0.5, 0, 0)", "least_direct_gap_eV": 0.54, "least_direct_gap_at": "zone-boundary point k = (0, 0.5, 0)", "band_gap_with_spin_orbit_eV": 0.45, "least_direct_gap_with_spin_orbit_eV": 0.54}, "ground_state": {"method": "r²SCAN+rVV10", "program": "dft", "energy_above_hull_meV_per_atom": 257, "band_gap_eV": 0.23, "magnetic_order": "none"}, "notes_on_the_results": {"notes": ["The remaining notes are on the crystal's structure and ground state.", "Its volume ends 5% smaller than in the measured structure from which it began. The calculation leaves out thermal and zero-point expansion."]}, "run_times": {"this_property": ["HSE06 single point with band energies, 2 runs (70 atoms, 18 k-points): 56 s (bands at 6 k-points) and 60 s (bands at 7 k-points) on 32 vCPUs (Intel Xeon).", "HSE06 single point with band energies, 2 runs (70 atoms, 8 k-points): 21 s (bands at 4 k-points) and 34 s (bands at 7 k-points) on 16 vCPUs.", "r²SCAN+SOC single point with band energies (70 atoms, 24 k-points, with a search for the band edges over many further k-points): 90 s on 16 vCPUs (AMD EPYC).", "HSE06+SOC single point with band energies, 2 runs (70 atoms, 8 k-points): 2.5 min (bands at 1 k-point) and 5.0 min (bands at 7 k-points) on 32 vCPUs (Intel Xeon).", "r²SCAN single point, 2 runs (70 atoms): 11 s (18 k-points) and 30 s (80 k-points) on 16 vCPUs (Intel Xeon).", "r²SCAN single point with band energies, 2 runs (70 atoms, 40 k-points): 35 s (bands at 66 k-points) and 61 s (bands at 129 k-points) on 16 vCPUs (Intel Xeon).", "Together these used 6.3 vCPU-hours."]}}